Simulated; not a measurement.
{"film": "amorphous Al₃O₃N", "guest": "In", "method": "Plane-wave PAW DFT in our DFT code, at Γ, in fixed periodic cells with one added atom of the guest. Many starts were proposed by a learned potential, and r²SCAN found every structure here, with a cutoff of 330 eV, coarse grids and a held total spin. Energies are single points at those structures, with a free spin and the program's search for lower electronic states, in r²SCAN, r²SCAN+rVV10 and PBEsol at 570 eV, and in HSE06 and DD-PBE0 at 510 eV. (The cutoffs are smooth, and the program's warnings quote their upper ends, 10% higher.) Another method may prefer another site, spin or path than r²SCAN's. DD-PBE0 is PBE0 with 1/ε∞ of exact exchange, here 0.31. A full shell with a wide gap was tested for a magnetic state only in r²SCAN. There is no spin–orbit coupling, and no thermal or zero-point term. A cell's highest filled and lowest empty Kohn–Sham levels are given where they lie at the guest, shifted for its images, which can put them outside the gap.", "cells": "The film is modelled by 6 periodic cells, with no surface, which were chosen from 12 for a low energy and a wide gap. First the learned potential PET-MAD-S 1.6 quenched them from the melt at a median rate of about 60 K/ps, with springs to keep hot anions from pairing. r²SCAN, in an earlier build of our DFT code, then aged each by keeping whichever of over 100 local disturbances lowered it, and r²SCAN+rVV10 relaxed it to zero stress. This record uses 2 of them.", "check_against_measurements": "We found no measured energy of solution or charge level to check these against. Ten ions' bonds in silica, two silicate glasses and As₂Se₃ were a mean of 3.7% from those in X-ray absorption, and mostly too long, which missed our mark of 3%. The measured ions have compensating charges nearby, which these lack, and six are in a glass of another composition.", "known_errors": "Cells scatter by a median 0.14 eV, and in 10 trials another seed's first search moved the stablest energy by a mean of 0.15 eV (each about 6% of a typical one), and at worst by 0.65 eV. In cells four times as large, 9 energies at charge +1 moved by a mean of 0.02 eV (about 1%), 16 at +2 by 0.10 eV (2%), and 10 at higher charges by 0.25 eV (5%), and at worst by 0.53 eV. About a tenth of charged sites have a potential that is centred away from the guest, and can be further off. VASP's r²SCAN, at the same structures, differed from 21 energies of solution by a mean of 0.04 eV (1.5%). A search twice as hard found a site over 0.1 eV lower for 16 of 81 charges, and ended that much higher for 3. Real films have rarer and deeper sites, and other defects, than a few small cells do, and their density may differ.", "film_alone": {"atoms_in_a_cell": {"Al": 48, "N": 16, "O": 48}, "density_g_per_cm3": 3.19, "r²SCAN_permittivity_at_Γ_as_a_median_of_three_cells": {"static": 8.93, "optical": 3.19}, "gap_at_Γ_eV": {"r²SCAN": 3.8, "r²SCAN+rVV10": 3.74, "PBEsol": 3.14, "HSE06": 4.7, "DD-PBE0": 5.99}}, "definitions": "An energy of solution is that of moving one atom from its own crystal (tetragonal In, relaxed in each semilocal method on a dense mesh), or from the vacuum, to the lowest site found in a cell. Any electrons go to or from the middle of that method's gap. A real contact sets another Fermi level, and each eV higher adds the charge × 1 eV, so a negative energy needn't mean that the metal dissolves. A charge is the whole cell's, and needn't be the guest's oxidation state. Its images are corrected by Kumagai and Oba's scheme. Charges from 0 to +3 were tried. A learned potential relaxed over 100 starts in a cell, in its voids and its bonds, and at each charge r²SCAN relaxed the lowest few and some others. In cell 2 r²SCAN also started from low sites found there for Cd. The guest replaces no atom, so a slow reaction with the film could end lower. A charge has values only if r²SCAN leaves no loose electron, hole or spin in the film in at least half of the cells, though the film's own bonds may take up or give a pair of electrons. A level under 0 or over the gap lies in a band. Two of the film's atoms count as bonded up to 0.33 Å over their covalent radii's sum, unless both are Si, Ge, B or P and they share two or more N, O or C neighbours. A bond is listed as broken or made only if their distance also changes by over 0.5 Å, and a metal's contacts with metals, Si or Ge aren't listed.", "stablest_charge_at_mid-gap": {"r²SCAN": "+1", "r²SCAN+rVV10": "+1", "PBEsol": "+1", "HSE06": "+1", "DD-PBE0": "+3"}, "its_mean_energy_of_solution_eV": {"from_its_crystal": {"r²SCAN": 1.77, "r²SCAN+rVV10": 1.52, "PBEsol": 1.32}, "from_the_free_atom": {"r²SCAN": -0.63, "r²SCAN+rVV10": -1.13, "PBEsol": -1.4, "HSE06": -0.57, "DD-PBE0": -0.88}}, "references'_moments_μB": {"the_free_atom": 1.0}, "mean_charge_levels_over_the_valence_edge_eV": {"r²SCAN": {"+3/+1": 1.65, "+1/0": 3.3}, "r²SCAN+rVV10": {"+3/+1": 1.64, "+1/0": 3.29}, "PBEsol": {"+3/+1": 1.31, "+1/0": 3.13}, "HSE06": {"+3/+1": 2.35, "+1/0": 4.02}, "DD-PBE0": {"+3/+1": 3.1, "+1/0": 4.72}}, "methods_agree_on": {"the_stablest_charge": false, "the_sign_from_its_crystal": true, "the_sign_from_the_free_atom": true}, "by_charge": {"0": {"mean_from_its_crystal_eV": {"r²SCAN": 3.17, "r²SCAN+rVV10": 2.94, "PBEsol": 2.88}, "mean_from_the_free_atom_eV": {"r²SCAN": 0.77, "r²SCAN+rVV10": 0.29, "PBEsol": 0.16, "HSE06": 1.11, "DD-PBE0": 1.06}, "r²SCAN_lowest_sites": {"cell 1": {"from_its_crystal_eV": 3.11, "film's_bonds_changed": {"broken": {"Al–N": 2}, "made": {"Al–N": 1, "Al–O": 2}}, "neighbours_Å": "N 2.13, O 2.47, Al 2.65, Al 2.74", "guest's_Bader_charge_e": 0.39, "cell's_moment_μB": 1.0, "guest's_Hirshfeld_moment_μB": 0.25, "highest_filled_level": {"over_the_film's_valence_edge_eV": 2.87, "share_on_the_guest": 0.24}, "atoms_within_3.6_Å_of_the_guest_xyz": "N -0.25 1.94 0.84; O -1.42 -1.03 1.74; Al 2.23 -0.43 -1.35; Al -0.59 -0.53 -2.63; O -2.16 -0.16 -1.80; O 0.85 -1.98 1.91; O 1.07 0.18 -2.67; O 1.32 0.56 2.59; O 2.37 1.56 -0.97; Al -0.73 -2.63 1.31; Al -0.04 -0.67 3.01; Al 1.15 2.21 1.96; O -0.57 -3.28 -0.35; Al -0.15 3.35 -0.30; Al -1.56 2.10 2.16; O -2.98 1.23 1.50"}, "cell 2": {"from_its_crystal_eV": 3.22, "film's_bonds_changed": {"broken": {"Al–O": 5, "Al–N": 1}, "made": {"Al–O": 5}}, "neighbours_Å": "O 2.28, N 2.52, Al 2.69, Al 2.85", "guest's_Bader_charge_e": 0.14, "cell's_moment_μB": 1.0, "guest's_Hirshfeld_moment_μB": 0.37, "highest_filled_level": {"over_the_film's_valence_edge_eV": 2.69, "share_on_the_guest": 0.35}, "atoms_within_3.6_Å_of_the_guest_xyz": "O -2.08 -0.59 0.73; N 1.11 -1.60 -1.59; O 1.37 2.31 0.13; Al 1.37 -1.02 2.08; Al 0.77 -0.17 -2.74; N 0.45 1.64 -2.40; Al -1.75 -0.60 2.45; Al -0.12 -2.90 -1.33; Al 2.48 1.58 1.26; O -1.07 2.55 1.63; Al -1.18 2.42 -1.90; O -0.13 -0.83 3.19; O 1.25 1.71 2.55; Al -2.80 -1.75 -0.40; N 3.05 -0.16 1.46; O -1.76 -2.27 -1.86; Al 1.91 2.40 -1.55; Al 0.14 3.44 0.70"}}}, "+1": {"mean_from_its_crystal_eV": {"r²SCAN": 1.77, "r²SCAN+rVV10": 1.52, "PBEsol": 1.32}, "mean_from_the_free_atom_eV": {"r²SCAN": -0.63, "r²SCAN+rVV10": -1.13, "PBEsol": -1.4, "HSE06": -0.57, "DD-PBE0": -0.67}, "r²SCAN_lowest_sites": {"cell 1": {"from_its_crystal_eV": 1.53, "charge_correction_in_that_eV": 0.16, "film's_bonds_changed": {"broken": {"Al–N": 2, "Al–O": 1}, "made": {"Al–O": 2}}, "neighbours_Å": "N 2.11, O 2.32, O 2.38, Al 2.68", "guest's_Bader_charge_e": 0.71, "cell's_moment_μB": 0, "highest_filled_level": {"over_the_film's_valence_edge_eV": 0.12, "share_on_the_guest": 0.31}, "atoms_within_3.6_Å_of_the_guest_xyz": "N -0.29 1.94 0.79; O -1.77 -0.39 -1.46; O -1.41 -1.01 1.62; Al 2.19 -0.40 -1.48; O 0.84 -2.01 1.88; O 1.28 0.55 2.52; Al -0.58 -0.58 -2.76; O 1.00 0.21 -2.74; O 2.34 1.51 -1.03; Al -0.06 -0.68 2.96; Al -0.74 -2.66 1.29; Al 1.11 2.21 1.91; O -0.57 -3.25 -0.40; Al -0.20 3.36 -0.34; Al -1.59 2.10 2.13; O -3.01 1.23 1.47"}, "cell 2": {"from_its_crystal_eV": 2.01, "charge_correction_in_that_eV": 0.24, "film's_bonds_changed": {"broken": {"Al–N": 1, "Al–O": 1}, "made": {"Al–O": 4, "Al–N": 1}}, "neighbours_Å": "O 2.42, N 2.71, Al 2.93, Al 2.99", "guest's_Bader_charge_e": 0.77, "cell's_moment_μB": 0, "highest_filled_level": {"over_the_film's_valence_edge_eV": 0.51, "share_on_the_guest": 0.39}, "atoms_within_3.6_Å_of_the_guest_xyz": "O -0.16 0.34 -2.39; O 2.62 -0.56 0.07; N 0.33 2.54 0.88; O -1.69 -1.75 1.46; O 1.06 -1.95 1.83; O -1.94 1.93 -0.89; Al -1.86 0.65 -2.14; Al -0.08 -2.82 0.79; Al -0.05 1.67 2.48; O -2.77 -0.50 -1.07; O 1.33 0.52 2.75; O -1.70 1.05 2.42; O 1.48 -1.84 -2.12; Al -0.49 3.04 -0.83; Al 2.50 -0.61 1.96; Al 1.37 -0.27 -2.98; Al -2.54 -2.10 -0.12; N -1.07 -3.06 -0.78; Al 1.97 2.84 0.13; O 1.25 2.89 -1.50; Al 2.63 -2.31 -0.59"}}}, "+2": {"mean_from_its_crystal_eV": {"r²SCAN": 2.26, "r²SCAN+rVV10": 1.95, "PBEsol": 1.84}, "mean_from_the_free_atom_eV": {"r²SCAN": -0.14, "r²SCAN+rVV10": -0.7, "PBEsol": -0.88, "HSE06": -0.16, "DD-PBE0": -0.33}, "r²SCAN_lowest_sites": {"cell 1": {"from_its_crystal_eV": 2.18, "charge_correction_in_that_eV": 0.46, "film's_bonds_changed": {"broken": {"Al–N": 3, "Al–O": 4}, "made": {"Al–O": 3, "Al–N": 1}}, "neighbours_Å": "N 2.13, O 2.19, N 2.31, O 2.54, O 2.60, Al 2.92", "guest's_Bader_charge_e": 1.24, "cell's_moment_μB": 1.0, "guest's_Hirshfeld_moment_μB": 0.32, "highest_filled_level": {"over_the_film's_valence_edge_eV": 0.58, "share_on_the_guest": 0.29}, "lowest_empty_level": {"over_the_film's_valence_edge_eV": 1.73, "share_on_the_guest": 0.29}, "atoms_within_3.6_Å_of_the_guest_xyz": "N -1.37 1.57 0.46; O 0.94 -0.17 1.97; N 1.99 -0.40 -1.09; O 1.15 2.22 -0.47; O -0.34 0.35 -2.55; O -0.91 -1.97 1.68; Al -1.98 -2.14 0.13; Al 0.92 -2.07 1.97; Al 2.60 1.27 -0.79; Al -0.60 2.95 -0.51; Al 1.29 -0.55 -2.74; Al -2.18 -0.05 -2.53; Al -1.61 1.87 2.28; Al 2.28 0.94 2.33; N -2.83 -1.38 -1.40; Al 3.14 -1.59 -0.32; O 3.35 1.02 0.82; O 2.68 -1.99 1.32"}, "cell 2": {"from_its_crystal_eV": 2.34, "charge_correction_in_that_eV": 0.72, "film's_bonds_changed": {"broken": {"Al–O": 6, "Al–N": 1}, "made": {"Al–O": 6}}, "neighbours_Å": "N 2.17, O 2.20, O 2.27, O 2.38", "guest's_Bader_charge_e": 1.33, "cell's_moment_μB": 1.0, "guest's_Hirshfeld_moment_μB": 0.38, "highest_filled_level": {"over_the_film's_valence_edge_eV": 1.47, "share_on_the_guest": 0.36}, "atoms_within_3.6_Å_of_the_guest_xyz": "N 0.60 -2.08 -0.08; O 1.63 0.03 1.47; O 1.12 1.05 -1.66; O -0.13 2.36 0.30; O -2.01 1.59 -0.85; Al -0.27 2.19 -1.58; Al 1.38 -1.75 1.60; O -0.31 -1.29 2.50; O -1.79 -0.69 -2.30; Al -2.92 0.00 -0.79; Al 1.45 1.56 2.30; N -2.62 -1.77 0.06; Al 1.70 -2.20 -1.54; Al -1.94 -1.80 1.88; O 3.03 -0.98 -1.35; Al -1.99 2.82 0.51; Al 2.76 0.59 -2.17; O -0.08 1.63 3.20; Al -1.96 -2.42 -1.79"}}}, "+3": {"mean_from_its_crystal_eV": {"r²SCAN": 2.27, "r²SCAN+rVV10": 1.98, "PBEsol": 1.85}, "mean_from_the_free_atom_eV": {"r²SCAN": -0.12, "r²SCAN+rVV10": -0.67, "PBEsol": -0.88, "HSE06": -0.56, "DD-PBE0": -0.88}, "r²SCAN_lowest_sites": {"cell 1": {"from_its_crystal_eV": 2.77, "charge_correction_in_that_eV": 1.26, "film's_bonds_changed": {"broken": {"Al–O": 7, "Al–N": 2}, "made": {"Al–O": 8}}, "neighbours_Å": "N 2.03, O 2.10, N 2.15, O 2.21", "guest's_Bader_charge_e": 1.72, "cell's_moment_μB": 0, "atoms_within_3.6_Å_of_the_guest_xyz": "N -0.86 -1.77 0.50; O 1.98 -0.26 -0.63; N 0.60 2.07 -0.07; O -1.86 0.19 -1.16; Al 1.94 1.43 -1.21; Al -1.98 -1.72 -1.09; N 0.60 0.98 2.70; O -0.58 -1.42 -2.52; Al 1.50 2.13 1.58; Al -2.22 -1.40 1.76; N -2.46 0.41 2.00; Al -1.17 1.67 2.48; Al -3.18 0.72 0.22; Al -1.03 3.13 -0.03; Al -0.03 -2.75 1.85; O 1.32 1.21 -2.82; O 1.38 -1.96 2.48"}, "cell 2": {"from_its_crystal_eV": 1.77, "charge_correction_in_that_eV": 1.62, "film's_bonds_changed": {"broken": {"Al–O": 7, "Al–N": 1}, "made": {"Al–O": 5}}, "neighbours_Å": "O 2.07, N 2.12, O 2.17, O 2.23, O 2.38, O 2.68", "guest's_Bader_charge_e": 1.9, "cell's_moment_μB": 0, "atoms_within_3.6_Å_of_the_guest_xyz": "O -1.87 0.84 0.27; N 0.55 -2.05 0.11; O 1.49 0.06 1.57; O 1.30 1.01 -1.51; O -0.12 2.37 0.23; O -1.68 -0.77 -1.94; Al 0.20 2.35 -1.54; Al 1.33 -1.72 1.80; O -0.34 -1.29 2.71; Al 1.76 -2.23 -1.29; Al -3.11 -0.27 -0.28; Al 1.45 1.51 2.53; N -2.66 -1.97 0.39; Al -1.89 2.61 0.83; O 0.73 -1.92 -2.74; O -0.96 1.88 -2.75; O 3.12 -1.06 -1.12; Al -1.96 -1.91 2.18; Al -1.94 -2.50 -1.51; Al 2.92 0.49 -1.98"}}}}, "run_times": ["the guest's starting places, by geometry alone, 2 runs: 12 s each on 4 vCPUs (Intel Xeon).", "relaxations with a learned potential, and not DFT, 16 runs (113 atoms): 6 to 26 s each on one shared H100.", "relaxations at each charge, in r²SCAN at the searches' cutoff, in our DFT code, 2 runs (113 atoms): 930 to 1,558 s each on 8 vCPUs (AMD EPYC 9755).", "single points in r²SCAN, then r²SCAN+rVV10, then PBEsol, with the search for lower states, in our DFT code, 10 runs (112 to 113 atoms): 37 to 296 s each on 8 vCPUs (AMD EPYC, AMD EPYC 9755, Intel Xeon).", "single points in HSE06, then DD-PBE0, with the search for lower states, in our DFT code, 2 runs (112 atoms): 12 to 13 s each on one H200.", "relaxations of the film with the guest taken out, in r²SCAN at the searches' cutoff, in our DFT code, 3 runs (112 atoms): 56 to 701 s each on 4 vCPUs (AMD EPYC 9755, Intel Xeon).", "single points in r²SCAN, with the search for lower states, in our DFT code, 3 runs (112 atoms): 74 to 307 s each on 8 vCPUs (AMD EPYC 9755, Intel Xeon).", "single points in HSE06, then DD-PBE0, with the search for lower states, in our DFT code, 8 runs (113 atoms): 14 to 40 s each on one H100.", "relaxations at each charge, in r²SCAN at the searches' cutoff, in our DFT code, 5 runs (113 atoms): 21 to 222 s each on 4 vCPUs (AMD EPYC 9755).", "the free atom in r²SCAN, in our DFT code (1 atoms): 252 s on 8 vCPUs (AMD EPYC).", "the free atom in r²SCAN+rVV10, in our DFT code (1 atoms): 210 s on 8 vCPUs (AMD EPYC).", "the free atom in PBEsol, in our DFT code (1 atoms): 164 s on 8 vCPUs (AMD EPYC).", "the free atom in HSE06, in our DFT code (1 atoms): 143 s on 8 vCPUs (AMD EPYC).", "the free atom in DD-PBE0, in our DFT code (1 atoms): 610 s on 8 vCPUs (Intel Xeon).", "the guest's own crystal, relaxed in r²SCAN, in our DFT code (1 atoms): 46 s on 8 vCPUs (AMD EPYC).", "the guest's own crystal, relaxed in r²SCAN+rVV10, in our DFT code (1 atoms): 32 s on 8 vCPUs (AMD EPYC).", "the guest's own crystal, relaxed in PBEsol, in our DFT code (1 atoms): 26 s on 8 vCPUs (AMD EPYC)."]}